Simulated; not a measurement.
{"formula": "V4ZnC2Sb", "space_group": "P-6m2", "property": "magnetic ground state among collinear orders", "method": {"name": "r²SCAN", "program": "dft", "known_error": "On metals of V to Ni other than oxides and halides in our tests, it told rightly whether a magnet has a net moment or is an antiferromagnet in 82 of 96, made strong magnets' net moments 14% too large on average, and gave moments to 13 of 22 that have no magnetic order. Its competing phases and elements may have used any of our builds. Put on one zero, their energies agreed within 0.13 meV per atom in nine of ten, but about one magnetic run in fifty ended in another state."}, "notes": ["The moments are spins alone, and a site's is that within a sphere whose radius is about 0.4 of its atom's shortest bond.", "A label such as V1 counts that element's sites, in the structure's order.", "The values with spin–orbit coupling rest on a further run, with no atom moved and the spins started along c. All the others leave it out.", "Plain r²SCAN's moments in the antiferromagnetic metals that we tested were about right where the measured ones are large, but 1 to 2 μB too high where those are about 2 μB or less. Plain r²SCAN also gives moments, small or large, to many metals that have no magnetic order."], "caution": "Some of these results are doubtful; see the notes after them.", "structure": {"cell": {"a": 3.045, "c": 12.72}, "sites": [["V", "2g", 0, 0, 0.3291], ["V", "2h", "1/3", "2/3", 0.166], ["Zn", "1a", 0, 0, 0], ["C", "2i", "2/3", "1/3", 0.2452], ["Sb", "1d", "1/3", "2/3", 0.5]], "relaxed_in": "r²SCAN", "starting_structure": "a calculated one from the Open Quantum Materials Database"}, "values": {"magnetic_order": "antiferromagnetic", "kind_of_order_is_decided_in_this_method": true, "net_moment_μB_per_formula_unit": 0.0, "site_moments_μB": {"V1": [0.67, -0.67], "V2": [0.39, -0.39], "Sb": [0.03, -0.03]}, "with_spin_orbit": {"sizes_of_spin_moments_μB": {"V": {"from": 0.38, "to": 0.67}}}, "without_it_on_the_same_k_points": {"sizes_of_spin_moments_μB": {"V": {"from": 0.38, "to": 0.67}}}, "list_of_orders": [{"order": "the ground state's order (spins opposed in 1/3 of the V1–V2 pairs at 2.70 Å and all of the V2–V2 pairs at 4.22 Å)", "energy_meV_per_magnetic_atom": -4.6}, {"order": "spins opposed in 1/3 of the V1–V2 pairs at 2.70 Å and none of the V2–V2 pairs at 4.22 Å (0.2 to 0.5 μB on V)", "energy_meV_per_magnetic_atom": -1.0}, {"order": "spins opposed in all of the V1–V2 pairs at 2.70 Å and all of the V2–V2 pairs at 4.22 Å (0.2 to 0.6 μB on V)", "energy_meV_per_magnetic_atom": -0.4}, {"order": "parallel spins (0.5 μB on only half of the V)", "energy_meV_per_magnetic_atom": 0}]}, "ground_state": {"method": "r²SCAN", "program": "dft", "energy_above_hull_meV_per_atom": 123}, "notes_on_the_results": {"notes": ["By their coarse meshes of k-points, the list's energies can be several meV off.", "Spins are opposed in 1/3 of the V1–V2 pairs at 2.72 Å and in 2/3 of the V1–V1 pairs at 3.05 Å.", "This is the lowest state found from 19 collinear starts. The list's distances and energies, per V, are from rougher runs with fewer k-points, on the structure relaxed from parallel spins. With the two compared states relaxed and with the full k-points, this state lies 5.9 meV per V below parallel spins. The list leaves out the state without moments, which lies at +11.6."]}}